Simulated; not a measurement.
{"formula": "Y2ZnSe4", "space_group": "Fd-3m", "property": "relaxed structure and formation energy", "method": {"name": "r²SCAN+rVV10", "program": "dft", "known_error": "On compounds with a large volume per atom in our tests, it missed measured formation enthalpies by 0.06 eV per atom and volumes by 1.7% on average. Its competing phases and elements may have used one too. Put on one zero, their energies agreed within 0.13 meV per atom in nine of ten, but about one magnetic run in fifty ended in another state."}, "notes": ["A learned potential took the relaxation's first steps, and DFT finished it. No distortion of lower symmetry was looked for, except any that an order of spins or orbitals brings, so the crystal may be unstable against one.", "The hull is built from a list of measured and predicted phases of these elements, in the same method. Most of those were relaxed by a learned potential and then loosely by DFT, which in a few left the potential's cell as it was.", "In our tests the cohesive energies of 22 transition metals missed by 0.4 eV per atom on average, and a compound carries its elements' errors in proportion.", "The formation energy is relative to hcp Y (ferromagnetic in r²SCAN+rVV10, unlike the real metal; the moments lower that metal by about 40 meV per Y atom), hcp Zn and trigonal Se.", "A real form can lie above another if it is made at high pressure or temperature. DFT can also misrank two forms, as r²SCAN puts rutile above anatase, and hcp Co above bcc."], "caution": "Some of these results are doubtful; see the notes after them.", "values": {"formation_energy_eV_per_atom": -1.755, "energy_above_hull_meV_per_atom": 47, "cohesive_energy_eV_per_atom": 4.78, "band_gap_eV": 0.62, "gap_is_direct": true, "least_direct_gap_eV": 0.62, "density_g_per_cm3": 5.0, "volume_Å3_per_atom": 26.54, "magnetic_order": "none", "dimensions_of_bonding": 3, "is_polar": false, "nearest_neighbours_Å": {"Zn–Se": 2.49, "Y–Se": 2.84}, "neighbours": {"Y": "6 Se at 2.84 Å [YSe₆ octahedron]", "Zn": "4 Se at 2.49 Å [ZnSe₄ tetrahedron]", "Se": "1 Zn at 2.49 Å and 3 Y at 2.84 Å"}, "lowest_mixture_of_other_formulas": [{"formula": "Y2Se3", "space_group": "Fddd", "share_of_atoms": 0.714, "formation_energy_eV_per_atom": -2.192, "structure_is_from": "the Materials Project"}, {"formula": "ZnSe", "space_group": "F-43m", "share_of_atoms": 0.286, "formation_energy_eV_per_atom": -0.828, "structure_is_from": "the Materials Project"}], "energy_above_that_mixture_meV_per_atom": 47}, "structure": {"origin_choice": 2, "cell": {"a": 11.412}, "sites": [["Y", "16c", 0, 0, 0], ["Zn", "8b", 0.375, 0.375, 0.375], ["Se", "32e", 0.2492, 0.2492, 0.2492]], "relaxed_in": "r²SCAN+rVV10", "before_relaxation": {"source": "a calculated one from the Materials Project", "space_group": "Fd-3m", "origin_choice": 2, "cell": {"a": 11.557}, "sites": [["Y", "16c", 0, 0, 0], ["Zn", "8b", 0.375, 0.375, 0.375], ["Se", "32e", 0.2482, 0.2482, 0.2482]]}}, "notes_on_the_results": {"notes": ["With a gap as narrow as this crystal's, r²SCAN+rVV10 can put the wrong valley lowest, as it does in Ge.", "Through its 6 Se, Y shares edges with 6 Y, and corners with 6 Zn. Through its 4 Se, Zn shares corners with 12 Y.", "Another structure of this formula, one built by analogy with a form of Y₂ZnS₄, in space group Pnma, lies 24 meV per atom below the crystal. That structure has a formation energy of −1.779 eV per atom and 27.0 Å³ per atom, and is listed with 28 atoms in its primitive cell. On its own mesh of k-points, that structure's gap is 2.2 eV in r²SCAN+rVV10.", "The relaxed crystal is itself among the listed phases, one from the Materials Project, and the Materials Project or the COD lists a sample in its space group.", "No moments survive from a start with parallel spins.", "The band gap is direct, at Γ.", "At its size, the gap in r²SCAN+rVV10 is typically 20 to 40% too narrow, by our tests, and can be under half the real one."]}, "run_times": {"relaxation_and_ground_state": ["r²SCAN+rVV10 single point, 3 runs (14 atoms): from 12 s (5×5×5 k-mesh) to 13 s (128 k-points) on 4 vCPUs (AMD EPYC), summing to 38 s.", "r²SCAN+rVV10 relaxation (14 atoms, 4×4×4 k-mesh, 5 steps): 8 s on 16 vCPUs (AMD EPYC).", "r²SCAN+rVV10 single point with band energies (14 atoms, 4×4×4 k-mesh, bands at 32 k-points): 8 s on 16 vCPUs (AMD EPYC).", "r²SCAN+rVV10 single point with band energies (14 atoms, 4×4×4 k-mesh, bands at 2 k-points): 11 s on 4 vCPUs (AMD EPYC).", "Together these used 7.5 vCPU-minutes."]}}